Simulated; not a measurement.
{"formula": "K2MnH5", "space_group": "P4/mmm", "property": "refractive index and optical absorption", "method": {"name": "r²SCAN by independent particles, moved to HSE06's gap, without excitons, local fields, phonons or spin–orbit coupling", "program": "dft", "known_error": "We have no test on magnets, and in our tests on 54 other crystals with direct gaps over 1.2 eV, it missed the refractive index measured below the gap by 3% on average."}, "notes": ["The onsets share the error of HSE06's gap. In our tests on 44 magnetic insulators of 3d metals, HSE06 missed the measured gap, mostly an edge of absorption, by 0.7 eV on average, and was usually too wide.", "The remaining notes are on the crystal's structure and ground state.", "r²SCAN can choose the wrong magnetic order, or give one to a crystal that really has none."], "caution": "Some of these results are doubtful; see the notes after them.", "values": {"refractive_index_at_long_wavelengths": 1.79, "electronic_permittivity": 3.2, "refractive_index_at_589_nm": 1.9, "refractive_index_at_589_nm_by_polarisation": {"across c": 1.77, "along c": 2.15}, "birefringence_at_long_wavelengths": 0.262, "birefringence_at_589_nm": 0.377, "abbe_number": null, "onset_of_direct_absorption_at_1_per_μm_eV": 2.65, "onset_above_band_gap_eV": 0.65, "onset_of_direct_absorption_at_10_per_μm_eV": 3.52, "direct_absorption_at_589_nm_per_μm": 0.022, "efficiency_of_an_ideal_solar_cell_0.5_μm_thick_by_direct_absorption_percent": 8.6}, "structure": {"cell": {"a": 5.76, "c": 3.892}, "sites": [["K", "2e", 0, 0.5, 0.5], ["Mn", "1a", 0, 0, 0], ["H", "1b", 0, 0, 0.5], ["H", "4j", 0.2077, 0.2077, 0]], "relaxed_in": "r²SCAN", "starting_structure": "a calculated one, made by putting other elements into a structure from the Materials Project or the Crystallography Open Database and relaxing it with the learned potential PET-OMat"}, "ground_state": {"method": "r²SCAN", "program": "dft", "energy_above_hull_meV_per_atom": 9, "magnetic_order": "antiferromagnetic"}, "notes_on_the_results": {"notes": ["Every transition is moved up by 1.15 eV, which makes the least direct gap 2.07 eV, as in HSE06. The band gap in HSE06 is 2.01 eV, and without phonons nothing is absorbed between the two.", "The transition across r²SCAN's least direct gap is forbidden or nearly so: its Kane energy 2|p|²/m is under 0.01 eV. The first transition at that point whose mean Kane energy is 1 eV or more lies 1.61 eV higher.", "Direct absorption that is under 1 per μm, but can still matter in a thick piece, begins at the least direct gap of 2.07 eV.", "The polarisations' onsets lie close together: their spread, from where one reaches 1 per μm to where all do, is 0.03 eV.", "Up to 9 eV, the mean ε₂, smoothed by 0.1 eV, has peaks of 5.6 at 3.7 eV, 5.7 at 5.7 eV and 3.0 at 7.0 eV.", "Light of 589 nm lies above the direct gap, so the index there is the real part of a complex one, which we haven't tested and which can change fast with the wavelength. The mean index rises by 0.1194 from 656 to 486 nm, for an Abbe number of 7.6, which doesn't count, since the crystal absorbs at or near those wavelengths.", "Sunlight (AM1.5G) offers 14.4 mA/cm² above the band gap of 2.01 eV, of which a film 500 nm thick on a mirror, with no reflection at its front, absorbs 5.5 by direct transitions. With only the radiative loss of a perfect absorber with that gap, a film's efficiency would be 8.6%. That is as uncertain as the absorption near the edge.", "The shift exceeds the gap that it corrects, so the strength of the absorption near the edge is uncertain. Where that absorption is strong, the index is uncertain too, even at long wavelengths. In a magnet one shift for all transitions is crude, and those within an ion's own shell, which colour many such crystals, are missing.", "The remaining notes are on the crystal's structure and ground state.", "In rougher runs, whose k-points may differ, another magnetic order lies only 1.0 meV per Mn above the one that is given, and has a gap in r²SCAN that is about 0.6 eV narrower.", "Without a U, the gap in r²SCAN of a compound with moments on an open d shell can be several times too narrow."]}, "run_times": {"this_property": ["HSE06 single point with band energies (16 atoms, 3×3×3 k-mesh, bands at 8 k-points, spin-polarised): 32 s on 16 vCPUs (Intel Xeon).", "r²SCAN single point with independent-particle optics (16 atoms, 192 k-points, 48-point k-mesh for the optics, 102 bands, k·p interpolation between the k-points, spin-polarised): 35 s on 16 vCPUs (Intel Xeon).", "r²SCAN single point with independent-particle optics (16 atoms, 192 k-points, 1 k-point for the optics, 32 empty bands, spin-polarised): 20 s on 16 vCPUs (Intel Xeon).", "Together these used 23 vCPU-minutes."]}}